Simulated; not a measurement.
{"formula": "HfZr2CoRh2Al3", "space_group": "Amm2", "property": "Bader charges", "method": {"name": "r²SCAN, with Bader's analysis of the density", "program": "our DFT code", "known_error": "In our tests on over 100 crystals, our DFT code's and VASP's mean charges of an element differed by 0.01 e in the median, and by about 0.3 e at most, in perchlorates, where our DFT code's match a calculation with all the electrons."}, "notes": ["A Bader charge is not an oxidation state: in a salt it's usually smaller, and in an alloy it also counts how the atoms share the space.", "Our own script averages the atoms' charges, and gives any maximum of the density on a bond between two like atoms of a non-metal or metalloid to those atoms.", "Electrons between the atoms, as in an electride, count as an atom's unless the density has a maximum there.", "The values leave out spin–orbit coupling.", "The remaining notes are on the crystal's structure and ground state.", "r²SCAN puts the magnetic metals Cr, Fe and Co too low in energy beside many of their compounds, so one that has been made can seem unstable, most of all where that element is among its competing phases."], "caution": "The crystal's structure or ground state is in some doubt; see the notes after the results.", "structure": {"cell": {"a": 3.452, "b": 12.181, "c": 7.074}, "sites": [["Hf", "2a", 0, 0, 0], ["Zr", "4d", 0, 0.202, 0.3967], ["Co", "2a", 0, 0, 0.5995], ["Rh", "4e", 0.5, 0.1651, 0.0977], ["Al", "2b", 0.5, 0, 0.352], ["Al", "4e", 0.5, 0.1226, 0.7219]], "relaxed_in": "r²SCAN", "starting_structure": "a calculated one from the Open Quantum Materials Database"}, "values": {"mean_charges_e": {"Hf": 1.59, "Zr": 1.56, "Co": -3.13, "Rh": -2.57, "Al": 1.19}, "mean_basin_volumes_Å3": {"Hf": 13.9, "Zr": 13.9, "Co": 25.1, "Rh": 25.8, "Al": 10.0}}, "ground_state": {"method": "r²SCAN", "program": "our DFT code", "energy_above_hull_meV_per_atom": 31, "magnetic_order": "antiferromagnetic"}, "notes_on_the_results": {"notes": ["The remaining notes are on the crystal's structure and ground state.", "DFT often gives a metal weak moments that the real one lacks, so this one's may not be real."]}, "run_times": {"this_property": ["Our DFT code, r²SCAN single point with Bader charges (18 atoms, 300 k-points, spin-polarised): 81 s on 16 vCPUs (AMD EPYC)."]}}